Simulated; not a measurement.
{"formula": "SrRhV2O8", "space_group": "P-3m1", "property": "orbital make-up of the electronic states", "method": {"name": "r²SCAN, with Löwdin's projections of the states", "program": "our DFT code", "known_error": "In our tests on 61 crystals, our DFT code and VASP agreed within 0.05 eV on a centre and 1 point on a share nine times in ten, but another choice of orbitals often changes a share by 10 to 60% of itself, and typically moves a centre by 0.1 eV, or by 0.3 for an early metal's d and 0.7 for a metal's p."}, "notes": ["Our DFT code projects the states on free atoms' orbitals, made orthogonal by Löwdin's method, and our own script averages over energy, so counts and shares are approximate.", "A shell's centre is the mean energy of the middle 80% of its filled states, over all its element's atoms, and its marks are the means around their 10% and 90% points. Its count includes its share of the bonds, so a formally empty shell has one too.", "What a shell has below the lowest energy that is counted, as in the 2s bands of N, O and F, is left out, so its count can be short.", "Energies are from the Fermi level, and states are counted down to −12 eV. A shell may have gaps between its marks, so its centre is a mean and needn't be a level. Weight in a distant band can pull a mark far out, and the centre too.", "Densities of states are of both spins, and are converged to about 5%, except beside narrow peaks and in dips. Those at the Fermi level are averaged over about 0.1 eV, so beside a steep edge they take in its tail.", "The rest of the states lies in shells that aren't named, such as most elements' outer s, or in no orbital, as between the atoms. Most metals' empty p shells aren't projected on, so their neighbours' counts and shares take in part of that weight.", "The empty d shell of Sr is projected on for the shares, and not for the counts.", "The d shell of Sr is wide enough to take in part of the neighbours' states, so its weight at the Fermi level can be too high.", "The remaining notes are on the crystal's structure and ground state.", "Without a U, r²SCAN can turn an insulating oxide or halide with moments into a metal.", "r²SCAN can give a metal moments that are too large, or that the real one lacks, and can choose the wrong order."], "caution": "The crystal's structure or ground state is in some doubt; see the notes after the results.", "values": {"filled_shells": {"Rh 4d": {"electrons_per_atom": 6.8, "centre_eV": -3.48, "lower_mark_eV": -6.4, "upper_mark_eV": -0.2}, "V 3d": {"electrons_per_atom": 3.0, "centre_eV": -3.79, "lower_mark_eV": -5.7, "upper_mark_eV": -2.0}, "O 2p": {"electrons_per_atom": 4.8, "centre_eV": -3.05, "lower_mark_eV": -5.6, "upper_mark_eV": -1.1}}, "states_at_the_fermi_level_per_eV_per_atom": 0.36, "mean_states_per_eV_per_atom_in_ranges_from_the_fermi_level": {"−1.5 to 0 eV": 0.55, "−0.3 to 0 eV": 0.6, "0 to 0.3 eV": 0.18, "0 to 1.5 eV": 0.057}, "shares_at_the_fermi_level_percent": {"Rh 4d": 48, "O 2p": 45, "V 3d": 4, "Sr 4d": 1, "the rest": 2}, "states_at_the_fermi_level_per_eV_per_atom_of_its_element": {"Sr 4d": 0.029, "Rh 4d": 2.05, "V 3d": 0.09, "O 2p": 0.24}}, "structure": {"cell": {"a": 5.5, "c": 6.702}, "sites": [["Sr", "1a", 0, 0, 0], ["Rh", "1b", 0, 0, 0.5], ["V", "2d", "1/3", "2/3", 0.2446], ["O", "2d", "1/3", "2/3", 0.9998], ["O", "6i", 0.1599, 0.8401, 0.3194]], "relaxed_in": "r²SCAN", "starting_structure": "a calculated one from the Alexandria database"}, "ground_state": {"method": "r²SCAN", "program": "our DFT code", "energy_above_hull_meV_per_atom": 92, "magnetic_order": "ferromagnetic", "kind_of_order_is_decided_in_this_method": false}, "notes_on_the_results": {"notes": ["Within 1.5 eV of the Fermi level the density of states, per eV and atom and averaged over about 0.1 eV, is highest (1.13) at −1.45 eV. It stays above half of that from −1.78 to −1.12 eV, which reaches beyond those 1.5 eV. Within 1.5 eV of the Fermi level it is lowest (0.000) at +1.30 eV.", "The remaining notes are on the crystal's structure and ground state.", "The magnetic order is undecided, since the lowest states are too close to rank with confidence.", "The Rh ions lie on a symmetry axis and, by a rough count from the net moment, may have their d level partly filled. Uniform strains that split it led to no clearly lower state, but no run started from a Jahn–Teller distortion that alternates from ion to ion. So r²SCAN could have missed a gap that needs such a distortion, or an order of the orbitals or charges.", "The ground state's Fermi level lies about 0.4 eV below a gap of about 1.6 eV, with 1 hole between them for every 12 atoms.", "The ground state leaves out spin–orbit coupling, which is strong on Rh, and can change or remove the moments, and with them the order and any gap."]}, "run_times": {"this_property": ["Our DFT code, r²SCAN single point with density of states, 2 runs (12 atoms, 384 k-points, 1,960-point k-mesh for the density of states, spin-polarised): 37 to 39 s each on 16 vCPUs (AMD EPYC).", "Of these, the runs added for the analysis of the shells (methods run: r²SCAN) used 10 vCPU-minutes.", "Of these, the runs added for the analysis of the Fermi level (methods run: r²SCAN) used 9.9 vCPU-minutes.", "A calculation may also rest on runs that weren't added for it."]}}